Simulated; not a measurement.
{"formula": "C7H6FNO4", "space_group": "C2/c", "property": "lattice thermal conductivity", "of": {"temperature_K": 600}, "method": {"name": "the phonons' Boltzmann equation by relaxation times, with three-phonon and isotope scattering, and wave-like tunnelling between branches, on forces from r²SCAN+rVV10", "program": "The DFT code and phono3py 4.13, with our own scripts for the force constants", "known_error": "In our tests near 300 K, some in PBEsol, crystals that were too anharmonic for this method or had imaginary modes came out at 0.3 to 4 times the measured value."}, "notes": ["Hydrogen's zero-point motion is large, and its effect on the force constants is left out. An element's sites are numbered in the order in which the structure lists them.", "Wavevectors q are in the reciprocal axes of the conventional cell.", "The remaining notes are on the crystal's structure and ground state.", "In a crystal of molecules, the gap in r²SCAN+rVV10 was typically 35 to 45% narrower than by G₀W₀ in our tests."], "caution": "Some of these results are doubtful; see the notes after them.", "structure": {"cell": {"a": 11.403, "b": 11.429, "c": 5.861, "beta": 107.17}, "sites": [["C", "4e", 0, 0.085, 0.25], ["C", "8f", 0.1006, 0.2667, 0.2355], ["C", "8f", 0.1033, 0.1456, 0.2366], ["C", "8f", 0.2154, 0.0799, 0.2308], ["H", "4e", 0, -0.0099, 0.25], ["H", "4e", 0, 0.4158, 0.25], ["H", "8f", 0.1147, 0.3986, 0.7604], ["H", "8f", 0.1765, 0.3213, 0.2253], ["O", "8f", 0.1915, 0.3513, 0.7619], ["O", "8f", 0.2163, 0.0266, 0.7229], ["N", "4e", 0, 0.3227, 0.25], ["F", "4e", 0, 0.547, 0.25]], "relaxed_in": "r²SCAN+rVV10", "starting_structure": "a measured one from the Crystallography Open Database"}, "values": {"conductivity_W_per_m_K": null}, "ground_state": {"method": "r²SCAN+rVV10", "program": "dft", "energy_above_hull_meV_per_atom": 161, "magnetic_order": "none"}, "notes_on_the_results": {"notes": ["The conductivity isn't settled, since the fitted force constants give imaginary phonons, among them a long sound wave of 4i cm⁻¹ at q = (0, 0, 1/7) (in the Brillouin zone of C2/c), moving the atoms mostly along a, with 45% of its kinetic energy on C (13% on C4 and 13% on C3), 35% on O (17% on O2 and 17% on O1) and 10% on F, which may be the fit's error or a real instability.", "With the imaginary modes simply left out, phono3py gives 1.1 W/(m K) at 600 K, as a mean over directions, with principal values from 0.35 to 1.7. That is by relaxation times and tunnelling, and without four-phonon scattering. It may be far off, and counts as no value. In our test in DFT, five real crystals with modes of up to 110i cm⁻¹ came out at 0.3 to 1.9 times their measured conductivities.", "In its harmonic spectrum, by frozen waves, a mode at Γ or on the zone's boundary is too soft, beside the calculation's noise, to be sure of its frequency or that it's real.", "The remaining notes are on the crystal's structure and ground state.", "Its volume ends 6% smaller than in the measured structure from which it began. The calculation leaves out thermal and zero-point expansion."]}, "run_times": {"this_property": ["Drawing of randomly displaced supercells: 7 s on 4 vCPUs (AMD EPYC).", "r²SCAN+rVV10 single point, 74 runs: from 5 s (114 atoms, 4 k-points) to 38 s (190 atoms, 4 k-points) on 16 vCPUs, summing to 20 min.", "r²SCAN DFPT permittivity and Born charges with their ground state (38 atoms, 30 k-points, further k-points of its own for the field's response): 26 s on 16 vCPUs (Intel Xeon).", "phono3py, harmonic phonons, after a fit of force constants to given forces (38 atoms, 126 q-points): 8.2 min on 16 vCPUs (Intel Xeon).", "phono3py, phonon Boltzmann transport by relaxation times with three-phonon scattering, after a fit of force constants to given forces (38 atoms, 126 q-points): 12 min on 16 vCPUs (Intel Xeon).", "Together these used 11 vCPU-hours."]}}